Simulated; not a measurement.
{"formula": "La2ScAu4Al3", "space_group": "P-4m2", "property": "electric field gradients and quadrupole couplings", "method": {"name": "r²SCAN", "program": "dft", "known_error": "These runs use's own PAW data, which differ from the ground state's."}, "notes": ["The gradients are for atoms at rest. Vzz is the tensor's principal value of largest size. A coupling is the size of eQVzz/h, for the isotope's tabulated quadrupole moment Q (Stone, IAEA, INDC(NDS)-0833, 2021). A site's number counts its element's sites in the structure's order.", "Spin–orbit coupling is left out, which can move the gradients at and beside Au. In our tests it moved some heavy elements' by next to nothing, and Bi's in Bi₂Se₃ by over half.", "At La, Sc, Al1 and Al2, a coarser mesh of k-points may change the gradient by up to a quarter, or by 0.04 × 10²¹ V/m² where it is small."], "caution": "Some of these results are doubtful; see the notes after them.", "structure": {"cell": {"a": 4.535, "c": 10.557}, "sites": [["La", "2g", 0, 0.5, 0.2632], ["Sc", "1a", 0, 0, 0], ["Au", "1c", 0.5, 0.5, 0.5], ["Au", "1d", 0, 0, 0.5], ["Au", "2g", 0, 0.5, 0.8601], ["Al", "1b", 0.5, 0.5, 0], ["Al", "2g", 0, 0.5, 0.6236]], "relaxed_in": "r²SCAN", "starting_structure": "a calculated one from the Alexandria database"}, "values": {"sites": {"La": {"Vzz_1e21_V_per_m2": 8.26, "asymmetry": 0.03, "isotope": "139La", "quadrupole_coupling_size_MHz": 41.2, "highest_NQR_line_MHz": 8.82}, "Sc": {"Vzz_1e21_V_per_m2": 4.12, "asymmetry": 0.0, "isotope": "45Sc", "quadrupole_coupling_size_MHz": 21.9, "highest_NQR_line_MHz": 4.69}, "Au1": {"Vzz_1e21_V_per_m2": -8.26, "asymmetry": 0.0, "Vzz_axis": "along c", "isotope": "197Au", "quadrupole_coupling_size_MHz": 109, "highest_NQR_line_MHz": 54.6}, "Au2": {"Vzz_1e21_V_per_m2": -2.81, "asymmetry": 0.0, "Vzz_axis": "along c", "isotope": "197Au", "quadrupole_coupling_size_MHz": 37.1, "highest_NQR_line_MHz": 18.6}, "Au3": {"Vzz_1e21_V_per_m2": 21.5, "asymmetry": 0.69, "Vzz_axis": "at right angles to c", "isotope": "197Au", "quadrupole_coupling_size_MHz": 284, "highest_NQR_line_MHz": 153}, "Al1": {"Vzz_1e21_V_per_m2": 1.0, "asymmetry": 0.0, "isotope": "27Al", "quadrupole_coupling_size_MHz": 3.53, "highest_NQR_line_MHz": 1.06}, "Al2": {"Vzz_1e21_V_per_m2": 0.3, "asymmetry": 0.98, "isotope": "27Al", "quadrupole_coupling_size_MHz": 1.05, "highest_NQR_line_MHz": 0.279}}}, "ground_state": {"method": "r²SCAN", "program": "dft", "energy_above_hull_meV_per_atom": 42, "magnetic_order": "none"}, "notes_on_the_results": {"notes": ["At Au2, a coarser mesh of k-points changes the gradient by 5%.", "By Löwdin's projections in the DFT code, Au1's d orbitals hold 9.59 electrons, and dxy + dx²−y² − (dxz + dyz)/2 − dz² is +0.02, with z along the axis of Vzz; Au2's d orbitals hold 9.59 electrons, and dxy + dx²−y² − (dxz + dyz)/2 − dz² is +0.01, with z along the axis of Vzz; Au3's d orbitals hold 9.52 electrons, and dxy + dx²−y² − (dxz + dyz)/2 − dz² is 0.00, with z along the axis of Vzz. These counts move charge from anions to cations, so they compare only between sites with like neighbours, and to about 0.03 electron. A positive imbalance makes Vzz more positive, but uneven p orbitals, which aren't counted, often outweigh it.", "The gradient at Au1, Au2 and Au3 is less sure than the known error says. Those of linear gold(I) were 11 to 38% too small, and those of square-planar gold(III) up to 1.9 mm/s off, most of all where the measured one is near zero.", "Where the asymmetry is near 1, Vzz's sign and axis say little."]}, "run_times": {"this_property": ["r²SCAN single point with electric field gradients (10 atoms, 1,800 k-points): 4.2 min on 4 vCPUs (Intel Xeon).", "r²SCAN single point with electric field gradients on a coarser k-mesh as a check (10 atoms, 864 k-points): 98 s on 4 vCPUs (Intel Xeon).", "r²SCAN single point (10 atoms, 384 k-points): 27 s on 4 vCPUs (AMD EPYC).", "Together these used 25 vCPU-minutes."]}}